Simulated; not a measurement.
{"step": "CHOH* → HCO* + H*", "face": "Al₃Sc(111)", "about": "Part of a network of reactions for the thermal atomic layer deposition of Al3Sc on itself. The slab was cut from the crystal at rev-vdW-DF2's lattice (a = 4.094 Å), and is 7.3 Å thick, with its lowest 50% of atoms held and Al and Sc outermost. In rev-vdW-DF2 it had the lowest surface energy of 9 endings of 5 low-index faces that aren't polar, each in its smallest cell, at chemical potentials midway between those of the film's equilibria with its two neighbouring solids. In rev-vdW-DF2's tests of this slab with Cl, CO and an adatom, a finer k-mesh than the energies' moved an energy of adsorption by up to 0.03 eV (2.3%), a wider cell (where the site was the same) by 0.04 eV (2.8%), and more held layers by 0.11 eV (7.6%), where the percentages are of those energies' mean size.", "method": "Plane-wave PAW DFT in our DFT code. rev-vdW-DF2 made the structures and vibrations, from starts that learned potentials proposed, and r²SCAN+rVV10, optB88-vdW and RPBE are single points on those structures. optB88-vdW is close kin to rev-vdW-DF2, so their agreement shows little, and RPBE has no dispersion, so it binds large fragments too weakly. A star marks what is adsorbed. Each fragment is alone in its cell on a clean face, where a film that grows is crowded and rough. Energies are electronic, with no zero-point energy unless they say so. The slab is Al48Sc16, with its lowest 32 atoms held, in a cell of 1.16 nm² by 22.5 Å, with a dipole correction. Its k-mesh is 2×2 shifted for structures and 3×3 shifted for energies, which are extrapolated from a Gaussian smearing of 0.2 eV. Each energy had a search for lower electronic states. rev-vdW-DF2's also tested for a magnet, and the other methods have spin only where it found one. Wavenumbers are with the slab held still, so by the reduced mass the stretch of a bond to one of its atoms is too low, by up to about half where that atom is much the lighter. Reactants and products are each at their lowest found, and apart, from runs that aren't among those timed here. Atoms count as bonded within 1.22 times the sum of their covalent radii plus 0.1 Å, and hollows of different stacking aren't told apart.", "search": "The learned potential PET-MAD began 18 scans and 40 guesses with the bonds half made, and refined the lowest, which it also tried at 24 other places. Another learned potential climbed from 32 copies of the lowest tops. DFT tried 2 of the lowest paths, and a lower one may exist. Moves between sites and conformers are taken to be faster than the step. One calculator jumped between all these structures, which is the likely cause of any warning on its trajectory's energy.", "known_errors": ["Against 15 barriers of small molecules on Ru, Rh, Ir and NiAl, derived from measurements (three are those of functionals that match molecular beams, one of them RPBE), the mean absolute error was 0.41 eV (46% of the mean size) in rev-vdW-DF2, 0.50 (55%) in r²SCAN+rVV10, 0.35 (39%) in optB88-vdW and 0.16 (18%) in RPBE. On average rev-vdW-DF2 put the 7 from the gas 0.56 eV (77%) too low, the 5 splittings on the surface 0.29 eV (31%) too low and the 3 recombinations 0.28 eV (22%) too high. In rev-vdW-DF2, 29 differences between them of over 0.2 eV (0.87 on average) were 58% off, and 86% had the right sign. So rev-vdW-DF2 missed our pass mark (0.2 eV and 25%, with differences under 50% off and 85% right in sign). RPBE met it. Trends between faces are barely tested. No measured case had a halogen, a precursor or a large ligand, or was on Mo or a silicide.", "A random 162 steps were searched again on PET-MAD alone, about three times as hard and from another seed. In rev-vdW-DF2 its top was over 0.1 eV lower (about 14% of a typical barrier) in 24, and that much higher in 11. Only 10 of the lower ones were converged saddles that lead to the products, and those were at most 0.5 eV lower.", "As a test of the program alone, VASP made r²SCAN+rVV10 single points on the same structures for 1099 steps of smaller fragments without spin. Its barriers differed from our DFT code's by a mean 0.004 eV (0.6% of their mean size), and by at most 0.03."], "outcome": "The top is a saddle that was converged on DFT's forces, with a negative curvature along its mode. DFT relaxations from its two sides gave the structures before and after it. Those could stop at 0.05 eV/Å, so either may be a shelf and no true minimum.", "top_above_the_reactants_eV": {"rev-vdW-DF2": 0.67, "r²SCAN+rVV10": 0.77, "optB88-vdW": 0.69, "RPBE": 0.71, "range": "0.10 eV, 14% of their mean size (0.10 eV without RPBE)"}, "reaction_energy_eV": {"rev-vdW-DF2": -0.63, "r²SCAN+rVV10": -0.61, "optB88-vdW": -0.71, "RPBE": -0.47, "range": "0.24 eV, 40% of their mean size (0.10 eV without RPBE)", "signs": "agree"}, "rates": {"about": "By transition-state theory, at kT/h over the highest in free energy of the top and the two sides, with no tunnelling, diffusion or count of equivalent paths. Where two fragments meet, a constant is per site, and is to be multiplied by both coverages. The adsorbate's atoms vibrate harmonically on a rigid slab, with imaginary modes and those under 50 cm⁻¹ raised to that, which understates the entropy of what is loosely bound.", "°C": [200, 300, 400], "forward": {"rev-vdW-DF2_zero_point_change_to_the_top_eV": -0.19, "rev-vdW-DF2_prefactor_over_the_top_at_300_°C_per_s": "6.2e+12", "log10_rate_constant_per_s": {"rev-vdW-DF2": [7.6, 8.6, 9.2], "r²SCAN+rVV10": [6.5, 7.7, 8.5], "optB88-vdW": [7.3, 8.3, 9.0], "RPBE": [7.1, 8.1, 8.9], "range": [1.1, 0.9, 0.7], "range_without_RPBE": [1.1, 0.9, 0.7]}}, "backward": {"rev-vdW-DF2_zero_point_change_to_the_top_eV": -0.05, "rev-vdW-DF2_prefactor_over_the_top_at_300_°C_per_s": "1.2e+13", "log10_rate_constant_per_s": {"rev-vdW-DF2": [-0.3, 2.1, 3.7], "r²SCAN+rVV10": [-1.1, 1.4, 3.2], "optB88-vdW": [-1.4, 1.2, 3.0], "RPBE": [0.9, 3.1, 4.6], "range": [2.3, 1.9, 1.6], "range_without_RPBE": [1.1, 0.9, 0.7]}}}, "in_rev-vdW-DF2": {"apart": {"CHOH*": "C to 2 Al and 1 Sc; O to 1 Sc", "HCO*": "C to 1 Al and 1 Sc; O to 1 Al and 1 Sc", "H*": "H to 2 Al and 1 Sc"}, "along_the_path": {"before": {"eV_against_the_top_on_the_structures_mesh": -0.68, "parting_O3–H4_Å": 0.98, "bonded": "C to 2 Al and 1 Sc; O to 1 Sc"}, "top": {"eV_against_the_top_on_the_structures_mesh": 0.0, "parting_O3–H4_Å": 1.34, "bonded": "C to 2 Al and 1 Sc; O to 1 Sc; H to 1 Al and 1 Sc"}, "after": {"eV_against_the_top_on_the_structures_mesh": -1.05, "parting_O3–H4_Å": 2.68, "bonded": "C to 2 Al and 1 Sc; O to 1 Sc; H to 2 Al and 1 Sc"}}, "at_the_top": {"bonds_to_the_slab_Å": {"C1–Al(s)": [2.09, 2.18], "C1–Sc(s)": [2.27], "O3–Sc(s)": [2.09], "H4–Al(s)": [2.0], "H4–Sc(s)": [2.08]}, "own_bonds_Å": {"C1–H2": 1.1, "C1–O3": 1.4}, "bader_charge_e": -1.84, "bader_charges_e": {"C1": -0.74, "H2": 0.06, "O3": -0.99, "H4": -0.18}, "work_function_eV": {"clean": 4.43, "with_it": 4.53}, "d_band_centre_of_the_bonded_atoms_when_clean_eV": 1.95, "largest_move_of_a_slab_atom_Å": 0.13, "wavenumbers_cm-1": "1419i 209 223 354 410 461 542 871 970 1134 1140 2930", "structure_Å": "C1 0.00 0.00 1.31; H2 -0.74 0.33 2.06; O3 1.18 -0.44 1.92; H4 2.17 0.31 1.39; Sc(s) 1.49 -1.02 -0.07; Al(s) -1.36 -1.14 0.05; Al(s) 0.10 1.57 -0.06; Al(s) 3.04 1.46 0.02"}}, "run_times": ["a search for a fragment's poses with the learned potential PET-MAD (68 atoms): 96 s on 16 vCPUs (AMD EPYC).", "a search for a step's saddles with the learned potential PET-MAD (68 atoms): 346 s on 16 vCPUs (AMD EPYC).", "rev-vdW-DF2 search for a saddle and its ends in our DFT code, with the learned potential PET-MAD choosing the steps (68 atoms): 642 s on 16 vCPUs (Intel Xeon).", "rev-vdW-DF2 relaxation of a slab in our DFT code (64 atoms): 17 s on 16 vCPUs (AMD EPYC).", "rev-vdW-DF2 single point on a slab in our DFT code, with a search for lower electronic states, 3 runs (64 to 68 atoms): 12 to 246 s each on 16 vCPUs (AMD EPYC, Intel Xeon).", "r²SCAN+rVV10 single point on a slab in our DFT code, with a search for lower electronic states, 2 runs (64 to 68 atoms): 69 to 162 s each on 16 vCPUs (AMD EPYC, Intel Xeon).", "optB88-vdW single point on a slab in our DFT code, with a search for lower electronic states, 2 runs (64 to 68 atoms): 20 to 29 s each on 16 vCPUs (AMD EPYC).", "RPBE single point on a slab in our DFT code, with a search for lower electronic states, 2 runs (64 to 68 atoms): 25 to 51 s each on 16 vCPUs (AMD EPYC, Intel Xeon).", "searches for saddles and their ends with a learned potential, and not DFT (68 atoms): 14 s on one shared H100.", "rev-vdW-DF2 force constants of an adsorbate by finite differences in our DFT code (68 atoms): 370 s on 16 vCPUs (Intel Xeon)."]}